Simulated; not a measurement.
{"formula": "La4Al13", "space_group": "C2/m", "property": "Bader charges", "method": {"name": "r²SCAN, with Bader's analysis of an all-electron density by linearised augmented plane waves (LAPW), on the structure that was relaxed by PAW", "program": "The DFT code, after a first analysis in the DFT code", "known_error": "LAPW is used since a first analysis by PAW showed a very flat density between the atoms. There a small change of the density can create, remove or multiply the electrons outside the atoms, and the DFT code warns that even a small error or strain can change an atom's charge by over 1 e. We give no figure for LAPW's own error, and these values are for one functional, one volume and one k-mesh, and for its default basis. A larger basis can still change or remove a faint maximum."}, "notes": ["Sites are numbered by element in the order of the structure's list, and are given only where an element's atoms differ by 0.05 e or more.", "A Bader charge is not an oxidation state: in a salt it's usually smaller, and in an alloy it also counts how the atoms share the space.", "Our own script averages the atoms' charges, and gives any maximum of the density on a bond between two like atoms of a non-metal or metalloid to those atoms.", "Electrons between the atoms, as in an electride, count as an atom's unless the density has a maximum there."], "structure": {"cell": {"a": 19.7, "b": 4.446, "c": 8.808, "beta": 101.14}, "sites": [["La", "4i", 0.2215, 0, 0.6736], ["La", "4i", 0.4564, 0, 0.2484], ["Al", "2a", 0, 0, 0], ["Al", "4i", 0.0627, 0, 0.4902], ["Al", "4i", 0.1408, 0, 0.9738], ["Al", "4i", 0.1543, 0, 0.2915], ["Al", "4i", 0.2887, 0, 0.0631], ["Al", "4i", 0.3709, 0, 0.5539], ["Al", "4i", 0.3963, 0, 0.8787]], "relaxed_in": "r²SCAN", "starting_structure": "a calculated one from the Open Quantum Materials Database"}, "values": {"mean_charges_e": {"La": 1.25, "Al": -0.34}, "charges_of_unlike_sites_e": {"Al1": -0.27, "Al2": -0.41, "Al3": -0.22, "Al4": -0.35, "Al5": -0.4, "Al6": -0.31, "Al7": -0.37}, "mean_basin_volumes_Å3": {"La": 24.3, "Al": 21.4}, "electrons_outside_the_atoms_per_formula_unit": 0.59}, "ground_state": {"method": "r²SCAN", "program": "dft", "energy_above_hull_meV_per_atom": 90, "magnetic_order": "none"}, "notes_on_the_results": {"notes": ["The density has maxima away from the nuclei, whose 0.59 electrons per formula unit belong to no atom.", "The cell's one such maximum is faint: on the way to a nearby nucleus the density falls by only 0.5%. The charges of a formula unit's atoms add up to the electrons outside the atoms, and so depend on it too.", "All the electrons outside the atoms lie on bonds between two Al atoms. It's only by convention that they count as no atom's, since our script would give such a maximum between two Si atoms to those atoms.", "Without the faint maxima, the charge of one of Al's sites would be about 0.30 e lower, by a rough estimate that shares each maximum equally among its nearest atoms.", "No other run in this record confirms LAPW's figures."]}, "run_times": {"this_property": ["r²SCAN single point with Bader charges (17 atoms, 240 k-points): 17 s on 16 vCPUs (AMD EPYC).", "r²SCAN all-electron LAPW single point with Bader charges (17 atoms, 240 k-points): 8.8 min on 4 vCPUs (Intel Xeon).", "Together these used 40 vCPU-minutes."]}}